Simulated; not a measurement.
{"material": "amorphous Ge₀.₉Ga₀.₁O₁.₉₅ on monolayer WSe₂", "family": "amorphous insulators on monolayer channels", "design": {"channel": "WSe2", "host": "Ge", "guest": "Ga", "share": 0.1, "nitrogen": 0}, "what": "one cell of amorphous Ge₀.₉Ga₀.₁O₁.₉₅", "formula": "Ga4Ge35O76", "method": "Quenched from the melt with the learned potential PET-MAD, which also gave the vibrations, and relaxed with its cell in r²SCAN (our DFT code). The gap with vibrations is from one snapshot, so its difference from the gap at rest is noisy. A gap is at Γ. It passes over one filled level for every 20 anions, and up to as many empty ones that are spread over fewer than ten atoms. The optical permittivity is from r²SCAN in VASP.", "check_against_measurements": {"summary": "This method failed its check, against 20 barriers for holes by photoemission on MoS₂ and WS₂ of one or more layers. A change of insulator was 1.31 eV off (root mean square), where 0.5 was allowed and predicting no change gives 1.28. The values were 1.0 eV off, and the worst, one each of TiO₂ and ZnO, 2.5 eV. Three changes of channel on silica were 0.95 eV off, against 0.57. Six conduction edges by internal photoemission were from 0.4 eV too low to 1.4 eV too high. These figures are from before hydrogen was tethered to the anions in the melt. The channel's gap, which the barrier for electrons subtracts, is unchecked, as are the density, the permittivity and the bonds.", "properties": {}}, "caveats": ["By our own rule, a cell is partly crystallised if its cations' strongest Bragg peak is over half a perfect crystal's. Glassy ones have 0.15 to 0.4 of it, and some lie between.", "The hybrid's gaps of these glasses can miss those of real films by about 2 eV either way. Silica's is 9.9 eV against a measured 8.9 (Afanas'ev and Stesmans, 2000)."], "quench_ps": 13.8, "partly_crystallised": false, "density_g_cm3": 3.422, "optical_permittivity_zz": 2.463, "gap_ev": {"r2scan": 3.232, "hse06": 4.404, "dielectric_dependent_pbe0": 6.805, "dielectric_dependent_pbe0_with_vibrations": 6.36}, "cations": {"Ga": {"anions_around": 4.25, "median_bond_angstrom": 1.848}, "Ge": {"anions_around": 4.057, "median_bond_angstrom": 1.752}}, "largest_force_left_ev_angstrom": 0.045, "structure_from_learned_potential": {"lattice_angstrom": [[12.495, 0.0, 0.0], [0.0, 12.495, 0.0], [0.0, 0.0, 12.495]], "sites_fractional": [["O", 0.6538, 0.4511, 0.1572], ["O", 0.2345, 0.0053, 0.7537], ["O", 0.4932, 0.704, 0.3397], ["O", 0.6719, 0.1996, 0.4428], ["Ge", 0.8693, 0.3067, 0.2613], ["O", 0.6525, 0.14, 0.9281], ["O", 0.9471, 0.6888, 0.0065], ["Ge", 0.1642, 0.8487, 0.957], ["Ge", 0.6813, 0.7752, 0.5784], ["Ge", 0.758, 0.3978, 0.0752], ["O", 0.8837, 0.0799, 0.9184], ["Ge", 0.5131, 0.1279, 0.9084], ["Ge", 0.5936, 0.7092, 0.8054], ["O", 0.3359, 0.6136, 0.8373], ["Ge", 0.7961, 0.1353, 0.4384], ["O", 0.8891, 0.7869, 0.3918], ["Ge", 0.7633, 0.1081, 0.8473], ["Ge", 0.5005, 0.9485, 0.5377], ["Ge", 0.479, 0.9249, 0.169], ["Ge", 0.9648, 0.3887, 0.6119], ["O", 0.7941, 0.8713, 0.5884], ["O", 0.7511, 0.6542, 0.5446], ["O", 0.4432, 0.2352, 0.5278], ["O", 0.3699, 0.8473, 0.1968], ["Ge", 0.3701, 0.6756, 0.7184], ["Ge", 0.2888, 0.9102, 0.6682], ["O", 0.4645, 0.0136, 0.8403], ["O", 0.269, 0.6372, 0.2398], ["O", 0.0111, 0.5179, 0.5842], ["O", 0.5383, 0.4335, 0.8883], ["O", 0.9865, 0.4482, 0.9671], ["Ga", 0.8097, 0.885, 0.7435], ["O", 0.8433, 0.5056, 0.133], ["O", 0.1848, 0.8413, 0.6063], ["O", 0.4689, 0.2259, 0.8166], ["O", 0.0605, 0.5684, 0.1771], ["Ge", 0.8017, 0.6773, 0.4132], ["Ge", 0.979, 0.0512, 0.5966], ["O", 0.7226, 0.63, 0.3045], ["O", 0.3006, 0.8776, 0.9393], ["O", 0.2627, 0.1628, 0.1551], ["O", 0.0799, 0.9629, 0.9424], ["O", 0.2716, 0.3841, 0.5283], ["O", 0.1051, 0.1084, 0.5952], ["Ge", 0.4361, 0.8974, 0.9166], ["O", 0.5788, 0.0558, 0.5833], ["O", 0.8958, 0.8218, 0.8362], ["O", 0.4703, 0.0575, 0.2185], ["O", 0.9602, 0.6011, 0.7973], ["O", 0.5996, 0.8683, 0.2171], ["O", 0.4549, 0.1841, 0.0233], ["Ge", 0.7487, 0.3182, 0.687], ["Ge", 0.2542, 0.5164, 0.8962], ["O", 0.7258, 0.9967, 0.7748], ["O", 0.1136, 0.7595, 0.8588], ["O", 0.9537, 0.9938, 0.7249], ["O", 0.048, 0.308, 0.5309], ["O", 0.2143, 0.3975, 0.1923], ["O", 0.8767, 0.1941, 0.3402], ["O", 0.3713, 0.9786, 0.579], ["Ga", 0.1966, 0.6611, 0.1211], ["Ge", 0.2267, 0.7373, 0.5205], ["O", 0.5241, 0.7894, 0.894], ["Ga", 0.3553, 0.7384, 0.2955], ["O", 0.7938, 0.4053, 0.3282], ["O", 0.0829, 0.1505, 0.816], ["O", 0.411, 0.398, 0.6983], ["O", 0.5089, 0.646, 0.7123], ["O", 0.2945, 0.6435, 0.6054], ["O", 0.1925, 0.2546, 0.3601], ["O", 0.1967, 0.5656, 0.0102], ["O", 0.8668, 0.1308, 0.5617], ["O", 0.9707, 0.3762, 0.7497], ["Ge", 0.4077, 0.1602, 0.1517], ["Ge", 0.5714, 0.8163, 0.3443], ["Ge", 0.0952, 0.4493, 0.2384], ["Ge", 0.0299, 0.5747, 0.4596], ["O", 0.5514, 0.829, 0.5928], ["O", 0.6667, 0.6155, 0.8808], ["Ge", 0.9781, 0.7183, 0.8738], ["Ge", 0.8567, 0.9023, 0.4601], ["O", 0.151, 0.7924, 0.0822], ["Ge", 0.003, 0.0399, 0.8567], ["O", 0.8103, 0.2824, 0.1342], ["Ge", 0.1774, 0.127, 0.7151], ["O", 0.1098, 0.4693, 0.3857], ["O", 0.3659, 0.8167, 0.7398], ["O", 0.3033, 0.791, 0.4231], ["Ge", 0.354, 0.305, 0.6119], ["Ge", 0.7472, 0.5095, 0.2467], ["O", 0.2684, 0.2279, 0.6919], ["Ge", 0.4343, 0.3598, 0.8329], ["O", 0.1546, 0.4792, 0.8051], ["O", 0.0006, 0.3473, 0.2356], ["O", 0.3273, 0.3965, 0.9144], ["O", 0.407, 0.2758, 0.2383], ["O", 0.8001, 0.2237, 0.7748], ["O", 0.7516, 0.4046, 0.9404], ["O", 0.4943, 0.9512, 0.0327], ["Ge", 0.6644, 0.4786, 0.8567], ["O", 0.7815, 0.0016, 0.3976], ["O", 0.1079, 0.6855, 0.4656], ["O", 0.9099, 0.5808, 0.3921], ["Ge", 0.5756, 0.19, 0.547], ["Ge", 0.0183, 0.4782, 0.8349], ["Ga", 0.9672, 0.5587, 0.059], ["O", 0.5103, 0.9321, 0.4009], ["O", 0.6969, 0.7689, 0.7268], ["O", 0.9813, 0.9512, 0.5], ["Ge", 0.2654, 0.2757, 0.2399], ["O", 0.721, 0.4472, 0.7345], ["O", 0.6233, 0.2752, 0.6455], ["O", 0.6874, 0.7969, 0.4253], ["O", 0.8349, 0.3493, 0.5794], ["Ge", 0.1594, 0.3463, 0.4582]]}, "structure_after_r2scan": {"lattice_angstrom": [[12.154, 0.21, 0.201], [0.21, 12.633, 0.142], [0.201, 0.142, 12.768]], "sites_fractional": [["O", 0.6528, 0.4651, 0.1607], ["O", 0.2333, 0.0034, 0.7512], ["O", 0.4968, 0.6998, 0.3405], ["O", 0.6767, 0.2072, 0.445], ["Ge", 0.8728, 0.3166, 0.2653], ["O", 0.6442, 0.131, 0.9272], ["O", 0.9419, 0.6913, 0.0059], ["Ge", 0.1614, 0.8413, 0.9544], ["Ge", 0.6879, 0.7763, 0.5753], ["Ge", 0.7615, 0.4076, 0.0802], ["O", 0.8761, 0.0651, 0.9136], ["Ge", 0.5024, 0.1228, 0.9085], ["Ge", 0.5997, 0.7046, 0.7991], ["O", 0.3416, 0.6121, 0.8366], ["Ge", 0.8043, 0.1391, 0.4374], ["O", 0.8995, 0.7924, 0.3888], ["Ge", 0.7574, 0.1014, 0.8433], ["Ge", 0.5007, 0.9466, 0.5285], ["Ge", 0.4776, 0.9126, 0.1627], ["Ge", 0.9612, 0.3922, 0.6193], ["O", 0.7987, 0.8726, 0.5824], ["O", 0.7594, 0.6577, 0.537], ["O", 0.4439, 0.2376, 0.5331], ["O", 0.3688, 0.8334, 0.1918], ["Ge", 0.3732, 0.6755, 0.7179], ["Ge", 0.2872, 0.9085, 0.6659], ["O", 0.4575, 0.0117, 0.8426], ["O", 0.2687, 0.6338, 0.2401], ["O", 0.9989, 0.521, 0.5863], ["O", 0.5289, 0.4276, 0.8953], ["O", 0.9877, 0.4555, 0.9652], ["Ga", 0.8095, 0.8871, 0.7354], ["O", 0.8481, 0.511, 0.1319], ["O", 0.1828, 0.8421, 0.6076], ["O", 0.4599, 0.2245, 0.8211], ["O", 0.062, 0.5733, 0.1784], ["Ge", 0.806, 0.6871, 0.4048], ["Ge", 0.9863, 0.0489, 0.5928], ["O", 0.7306, 0.6434, 0.2969], ["O", 0.3026, 0.8625, 0.9378], ["O", 0.2504, 0.1672, 0.1685], ["O", 0.0805, 0.9592, 0.9361], ["O", 0.2745, 0.392, 0.5349], ["O", 0.1132, 0.1073, 0.592], ["Ge", 0.4386, 0.8926, 0.9152], ["O", 0.5827, 0.0494, 0.5658], ["O", 0.8889, 0.8297, 0.8381], ["O", 0.4593, 0.0416, 0.2118], ["O", 0.9465, 0.6102, 0.7994], ["O", 0.6021, 0.8607, 0.214], ["O", 0.4355, 0.1714, 0.0214], ["Ge", 0.7443, 0.308, 0.6919], ["Ge", 0.2488, 0.5239, 0.8953], ["O", 0.7212, 0.0006, 0.7631], ["O", 0.1117, 0.7565, 0.8589], ["O", 0.9568, 0.9893, 0.7187], ["O", 0.0527, 0.3132, 0.5416], ["O", 0.2252, 0.4043, 0.2056], ["O", 0.8855, 0.2034, 0.3422], ["O", 0.3684, 0.9781, 0.5752], ["Ga", 0.197, 0.6615, 0.1237], ["Ge", 0.2266, 0.7374, 0.5251], ["O", 0.5305, 0.787, 0.8863], ["Ga", 0.3543, 0.7308, 0.2962], ["O", 0.793, 0.4171, 0.3284], ["O", 0.0737, 0.1466, 0.809], ["O", 0.4102, 0.3971, 0.7034], ["O", 0.5167, 0.6456, 0.7083], ["O", 0.3007, 0.6453, 0.6073], ["O", 0.2023, 0.2599, 0.3728], ["O", 0.1932, 0.5725, 0.0107], ["O", 0.8713, 0.1305, 0.5588], ["O", 0.9678, 0.3856, 0.7547], ["Ge", 0.3982, 0.1496, 0.1517], ["Ge", 0.5723, 0.812, 0.3411], ["Ge", 0.0998, 0.4585, 0.2473], ["Ge", 0.0287, 0.5783, 0.4653], ["O", 0.5533, 0.8298, 0.5891], ["O", 0.6669, 0.6068, 0.8753], ["Ge", 0.9707, 0.7222, 0.8746], ["Ge", 0.8691, 0.9061, 0.4575], ["O", 0.1457, 0.7903, 0.0802], ["Ge", 0.0005, 0.0324, 0.8491], ["O", 0.8171, 0.2935, 0.1415], ["Ge", 0.1769, 0.127, 0.7119], ["O", 0.1136, 0.4746, 0.392], ["O", 0.3655, 0.8145, 0.737], ["O", 0.2986, 0.7856, 0.4202], ["Ge", 0.3544, 0.3092, 0.6184], ["Ge", 0.7477, 0.5208, 0.2448], ["O", 0.2633, 0.2315, 0.6942], ["Ge", 0.4268, 0.3581, 0.8366], ["O", 0.1511, 0.501, 0.8017], ["O", 0.0081, 0.3568, 0.2434], ["O", 0.3128, 0.3973, 0.9137], ["O", 0.4131, 0.2622, 0.2337], ["O", 0.8029, 0.2186, 0.7805], ["O", 0.7485, 0.4036, 0.9485], ["O", 0.4968, 0.9386, 0.0288], ["Ge", 0.6584, 0.4708, 0.8617], ["O", 0.7936, 0.0083, 0.396], ["O", 0.1038, 0.6865, 0.4823], ["O", 0.9168, 0.5876, 0.3868], ["Ge", 0.5785, 0.186, 0.5476], ["Ge", 0.0115, 0.4879, 0.8333], ["Ga", 0.9763, 0.5628, 0.0578], ["O", 0.5043, 0.9259, 0.3957], ["O", 0.7037, 0.7669, 0.7205], ["O", 0.9942, 0.9511, 0.4988], ["Ge", 0.2682, 0.2772, 0.2483], ["O", 0.7071, 0.4333, 0.7393], ["O", 0.6238, 0.2521, 0.6547], ["O", 0.6905, 0.7996, 0.4204], ["O", 0.8337, 0.3457, 0.5876], ["Ge", 0.1647, 0.3524, 0.4654]]}, "run_times": ["r²SCAN and HSE06 on the channel in our DFT code, 2 runs (3 to 12 atoms): 24 to 45 s each on 16 vCPUs (AMD EPYC, Intel Xeon).", "melt, quench and vibrations of the glass with PET-MAD, 6 runs (115 atoms): 2,161 to 2,364 s each on 4 vCPUs (AMD EPYC).", "r²SCAN relaxation of the glass in our DFT code, 6 runs (115 atoms): 174 to 769 s each on 16 vCPUs (AMD EPYC, Intel Xeon).", "levels of the glass in our DFT code, once with HSE06 and twice with dielectric-dependent PBE0, 6 runs (115 atoms): 509 to 985 s each on 16 vCPUs (AMD EPYC, Intel Xeon).", "melt and quench of the film with PET-MAD, 16 runs (142 atoms): 1,406 to 2,376 s each on 4 vCPUs (AMD EPYC, Intel Xeon).", "relaxation of the sheet on the film with PET-MAD and D3, 16 runs (178 atoms): 425 to 786 s each on 4 vCPUs (AMD EPYC).", "r²SCAN+rVV10 relaxation of the stack in our DFT code, 16 runs (178 atoms): 83 to 462 s each on 16 vCPUs (AMD EPYC, Intel Xeon)."]}